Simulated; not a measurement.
{"material": "amorphous SiO₂/largely crystalline HfO₂ with an oxide layer of 75% B and 25% Sm", "family": "dipole layers between amorphous silica and largely crystalline hafnia", "design": {"dopant": "Sm", "codopant": "B", "share": 75}, "added_cations_1e14_per_cm2": {"B": 5.44, "Sm": 1.81}, "method": "Learned potentials made this structure. NEP89 quenched the two films, and PET-MAD relaxed them, and then, with every mass set to 25 u, melted the middle of the stack at 5000 K, held it at 3200 K for 4.5 ps, cooled it to 1400 K in 9 ps and then to 100 K, and relaxed it. r²SCAN in our DFT code at 500 eV (PAW, Γ point, dipole correction) then relaxed it for up to 12 steps, towards 0.12 eV/Å. Atoms tagged 0 stayed where the potentials put them, and those tagged 2 moved as one body. The undoped stacks' and crystalline oxides' values were calculated beforehand in our DFT code, with the same PAW files. A threshold shift is the vacuum step of a blank, which is the same stack with a layer of HfO₂, less this stack's. The learned potential is poor for open 4f shells, so it melted Y in place of Sm, and only the DFT relaxation tells the two apart. There Sm is trivalent, with its 4f electrons held in the core, so their levels are left out of the gap.", "check_against_measurements": "This method missed its check: for six elements, differences between mean shifts were 0.32 V off, where 0.25 was allowed and predicting no change gives 0.44. That supports a large change's direction, and not its size. The other quantities are unchecked. No measured shift was compared for B. No measured shift was compared for Sm.", "limits": "There is no silicon channel, gate metal or fixed charge, and the layer was put at the interface by hand. The potentials have no explicit long-range electrostatics. PET-MAD's energies favour large dipoles more than r²SCAN's do, so it probably exaggerates differences between layers. The slab's free faces can set its gap. The melt's height is fixed by an assumed volume for each oxide, which the added thickness mostly repeats.", "note": "This is one small glass. Its step scatters from glass to glass by 0.6 to 1.2 V, depending on the layer, so only the mean of many is a prediction. A state's shares are as our DFT code divides it among the atoms, and another division would give other shares.", "caution": "Some of these results are doubtful; see the notes after them.", "zero_of_the_shifts": "The blank only adds HfO₂ to HfO₂, which should shift nothing, yet its vacuum step lies 0.26 ± 0.05 V from that of the stack with no layer, for an unknown cause. So the zero of these shifts is unsure by about that much, and those from the blank were mostly more negative than the measured ones. This layer's mean shift is negative from the blank and positive from the stack with no layer, so the calculation doesn't show which way it moves a threshold.", "threshold_shift_of_all_cells_V": {"mean": -0.208, "standard_error": 0.078, "cells": 127, "mean_from_the_stack_with_no_layer": 0.052}, "r2SCAN": {"vacuum_step_hafnia_less_silica_eV": -2.093, "slab_gap_eV": 3.5, "highest_filled_state_shares": {"O": 0.92, "Si": 0.0, "Hf": 0.02, "B": 0.03, "Sm": 0.02}, "lowest_empty_state_shares": {"O": 0.39, "Si": 0.0, "Hf": 0.61, "B": 0.0, "Sm": 0.0}, "threshold_shift_V": 0.922, "largest_force_left_eV_per_angstrom": 0.066, "dopants": {"B": {"effective_coordination_number": 2.94, "oxygen_bond_angstrom": 1.367, "share_of_its_oxygens_on_Si": 0.17, "share_of_its_oxygens_on_Hf": 0.72}, "Sm": {"effective_coordination_number": 4.93, "oxygen_bond_angstrom": 2.285, "share_of_its_oxygens_on_Si": 0.6, "share_of_its_oxygens_on_Hf": 0.2}}, "Si_O_Si_bridges": 44, "oxygens_on_one_Si": 8, "O_O_bonds": 0}, "structure_from_the_learned_potentials": {"cell_angstrom": [10.5, 10.5, 29.0], "elements": "O O O O O Si Si O O O O O O O Si O O Si O O O Si Si Si Si O O Si O O O Si O Si O O O O O O O Si O O O Si O Si O O Si Si O O Si O Si O O Si Si O O O Si O Si O O Si O Si Hf Hf Hf Hf Hf O O O O Hf O O Hf O Hf Hf Hf O O O O Hf O Hf O O O O O O O O O O O O O O O Hf Hf O Hf O Hf O O O Hf O Hf O O O O Hf O Hf O Hf Hf Hf O O O O O O O O O Hf B B Sm B B B O O O Sm O O O O B O O O O O", "tags": "11101111001111100001111010001011000001101101100001000001001011000110000121212121212221212211122211122221221121121221221211112211111121221221221111111111111111111111", "positions_angstrom": [[5.073, 6.438, 11.794], [1.932, 7.674, 10.59], [7.726, 3.58, 16.286], [6.349, 4.383, 5.856], [6.972, 8.95, 9.376], [4.144, 7.216, 12.898], [2.628, 3.051, 10.568], [4.242, 8.796, 12.506], [3.03, 7.819, 6.209], [0.044, 4.913, 8.587], [10.244, 0.361, 9.986], [7.733, 2.638, 12.35], [8.009, 10.101, 11.521], [7.225, 4.918, 11.378], [1.257, 7.208, 12.037], [4.617, 9.996, 6.377], [5.6, 1.878, 5.863], [1.66, 4.864, 8.643], [2.139, 3.711, 7.611], [2.409, 4.579, 10.047], [7.529, 7.483, 11.51], [6.623, 3.369, 11.518], [2.454, 8.845, 9.579], [7.954, 4.515, 6.121], [6.486, 6.354, 11.022], [3.749, 8.804, 8.558], [10.024, 2.492, 7.542], [2.183, 3.877, 5.99], [6.455, 2.79, 10.027], [4.959, 3.397, 7.936], [0.568, 8.515, 12.851], [10.403, 1.839, 10.568], [3.728, 3.622, 5.56], [8.817, 10.15, 6.257], [9.662, 0.844, 5.525], [1.021, 2.878, 5.395], [1.15, 9.013, 8.556], [5.214, 3.45, 12.26], [6.35, 6.446, 9.4], [2.187, 6.271, 8.048], [2.709, 3.006, 12.189], [4.093, 2.481, 12.881], [5.723, 0.973, 8.336], [9.449, 8.445, 9.969], [2.856, 10.056, 10.617], [6.803, 7.678, 8.408], [1.872, 5.429, 5.582], [10.202, 9.527, 9.039], [5.679, 7.827, 7.239], [4.296, 0.928, 12.464], [5.149, 3.364, 6.308], [10.038, 2.383, 5.915], [9.385, 9.998, 7.758], [8.171, 4.303, 7.736], [5.798, 0.552, 6.753], [3.902, 2.274, 9.956], [9.48, 3.697, 8.484], [8.848, 3.365, 5.375], [10.25, 2.08, 12.138], [4.233, 8.568, 7.044], [7.997, 8.803, 10.663], [9.35, 3.031, 9.963], [7.244, 10.468, 6.374], [8.555, 5.945, 5.604], [9.135, 7.288, 6.324], [1.343, 2.285, 10.011], [5.252, 2.322, 9.086], [8.223, 7.359, 7.682], [0.26, 7.228, 6.501], [1.817, 6.752, 6.537], [8.934, 8.699, 5.522], [3.389, 10.12, 12.167], [0.966, 1.332, 23.189], [5.009, 4.81, 19.307], [3.561, 3.082, 22.104], [8.11, 6.627, 18.029], [8.809, 6.582, 22.081], [3.593, 3.365, 19.658], [2.444, 4.83, 21.809], [6.773, 0.245, 14.324], [7.689, 4.832, 21.796], [2.243, 2.872, 18.248], [4.932, 3.086, 23.578], [7.374, 10.076, 23.614], [6.226, 1.33, 23.2], [7.511, 9.811, 16.386], [3.562, 6.583, 22.101], [7.795, 3.318, 18.195], [8.807, 10.081, 22.08], [2.118, 3.079, 23.625], [7.023, 5.128, 18.894], [1.248, 6.728, 19.555], [4.555, 5.282, 17.466], [6.226, 4.831, 23.198], [10.176, 3.081, 23.556], [0.97, 4.829, 23.191], [4.483, 8.207, 17.485], [8.436, 1.317, 18.21], [0.545, 1.645, 17.604], [4.971, 1.338, 21.619], [4.971, 8.332, 21.617], [7.375, 6.582, 23.612], [2.117, 6.582, 23.618], [2.956, 0.867, 18.44], [7.69, 8.331, 21.793], [10.218, 1.335, 21.599], [5.973, 2.835, 18.757], [8.997, 3.168, 19.895], [10.219, 8.336, 21.601], [6.942, 7.981, 18.973], [1.163, 10.109, 19.399], [6.228, 8.329, 23.196], [0.303, 1.637, 15.58], [7.374, 3.083, 23.614], [0.97, 8.333, 23.189], [4.213, 6.578, 19.932], [3.559, 10.085, 22.1], [4.93, 10.085, 23.572], [5.949, 10.315, 18.999], [2.116, 10.082, 23.622], [0.068, 8.293, 19.588], [9.222, 6.534, 19.94], [4.979, 1.297, 18.036], [4.655, 6.938, 14.4], [10.177, 6.583, 23.555], [4.93, 6.583, 23.577], [0.96, 3.027, 19.788], [4.984, 8.377, 19.378], [9.006, 2.182, 14.898], [5.098, 6.766, 16.296], [8.669, 4.479, 14.266], [0.226, 5.041, 19.624], [8.807, 3.082, 22.081], [10.097, 1.419, 19.452], [2.443, 1.334, 21.806], [10.218, 4.83, 21.603], [9.597, 4.946, 17.756], [2.445, 8.335, 21.808], [4.969, 4.836, 21.618], [9.144, 10.054, 19.95], [10.174, 10.087, 23.554], [7.69, 1.331, 21.803], [9.383, 8.303, 17.959], [7.806, 9.815, 18.297], [8.462, 3.487, 15.123], [0.227, 4.462, 16.994], [9.416, 4.298, 12.317], [0.91, 9.713, 13.442], [3.406, 2.404, 15.492], [2.499, 10.368, 19.255], [0.239, 3.734, 15.908], [3.46, 9.696, 19.942], [7.029, 6.73, 16.434], [8.484, 0.748, 13.176], [1.373, 4.664, 17.764], [2.127, 10.274, 13.177], [4.21, 2.762, 14.473], [2.594, 6.749, 12.871], [6.662, 0.105, 15.618], [5.681, 0.788, 16.36], [0.065, 10.454, 14.293], [2.199, 1.842, 15.246], [0.206, 6.012, 11.958], [3.756, 2.66, 16.814]]}, "structure_after_r2SCAN": {"cell_angstrom": [10.5, 10.5, 29.0], "elements": "O O O O O Si Si O O O O O O O Si O O Si O O O Si Si Si Si O O Si O O O Si O Si O O O O O O O Si O O O Si O Si O O Si Si O O Si O Si O O Si Si O O O Si O Si O O Si O Si Hf Hf Hf Hf Hf O O O O Hf O O Hf O Hf Hf Hf O O O O Hf O Hf O O O O O O O O O O O O O O O Hf Hf O Hf O Hf O O O Hf O Hf O O O O Hf O Hf O Hf Hf Hf O O O O O O O O O Hf B B Sm B B B O O O Sm O O O O B O O O O O", "tags": "11101111001111100001111010001011000001101101100001000001001011000110000121212121212221212211122211122221221121121221221211112211111121221221221111111111111111111111", "positions_angstrom": [[5.153, 6.38, 11.82], [2.009, 7.646, 10.576], [7.932, 3.406, 16.411], [6.349, 4.383, 5.856], [6.947, 8.951, 9.362], [4.299, 7.221, 12.93], [2.666, 3.041, 10.57], [4.445, 8.783, 12.477], [3.03, 7.819, 6.209], [0.044, 4.913, 8.587], [10.266, 0.348, 10.0], [7.767, 2.599, 12.384], [7.945, 10.132, 11.438], [7.304, 4.899, 11.369], [1.395, 7.23, 12.052], [4.617, 9.996, 6.377], [5.6, 1.878, 5.863], [1.66, 4.864, 8.643], [2.139, 3.711, 7.611], [2.397, 4.566, 10.06], [7.562, 7.482, 11.496], [6.7, 3.348, 11.508], [2.468, 8.847, 9.576], [7.954, 4.515, 6.121], [6.546, 6.327, 11.014], [3.749, 8.804, 8.558], [10.024, 2.492, 7.542], [2.183, 3.877, 5.99], [6.514, 2.787, 10.011], [4.959, 3.397, 7.936], [0.703, 8.562, 12.818], [10.455, 1.832, 10.548], [3.728, 3.622, 5.56], [8.817, 10.15, 6.257], [9.662, 0.844, 5.525], [1.021, 2.878, 5.395], [1.15, 9.013, 8.556], [5.278, 3.466, 12.228], [6.373, 6.435, 9.402], [2.187, 6.271, 8.048], [2.78, 2.972, 12.198], [4.194, 2.454, 12.84], [5.723, 0.973, 8.336], [9.445, 8.447, 9.966], [2.899, 10.027, 10.647], [6.803, 7.678, 8.408], [1.872, 5.429, 5.582], [10.202, 9.527, 9.039], [5.679, 7.827, 7.239], [4.446, 0.918, 12.392], [5.149, 3.364, 6.308], [10.038, 2.383, 5.915], [9.385, 9.998, 7.758], [8.171, 4.303, 7.736], [5.798, 0.552, 6.753], [3.955, 2.289, 9.973], [9.48, 3.697, 8.484], [8.848, 3.365, 5.375], [10.356, 2.072, 12.127], [4.233, 8.568, 7.044], [7.983, 8.807, 10.63], [9.393, 3.016, 9.965], [7.244, 10.468, 6.374], [8.555, 5.945, 5.604], [9.135, 7.288, 6.324], [1.405, 2.244, 9.999], [5.289, 2.33, 9.083], [8.223, 7.359, 7.682], [0.26, 7.228, 6.501], [1.817, 6.752, 6.537], [8.934, 8.699, 5.522], [3.554, 10.086, 12.147], [1.362, 1.116, 23.244], [5.323, 4.607, 19.317], [3.957, 2.866, 22.159], [8.406, 6.427, 18.082], [9.205, 6.366, 22.136], [3.918, 3.159, 19.635], [2.84, 4.614, 21.863], [6.995, -0.177, 14.383], [8.086, 4.617, 21.851], [2.569, 2.662, 18.211], [5.328, 2.87, 23.632], [7.77, 9.86, 23.669], [6.622, 1.114, 23.255], [7.857, 9.628, 16.489], [3.958, 6.368, 22.156], [8.115, 3.115, 18.299], [9.203, 9.866, 22.135], [2.514, 2.863, 23.68], [7.345, 4.93, 18.984], [1.586, 6.492, 19.591], [4.867, 5.116, 17.492], [6.622, 4.616, 23.252], [10.572, 2.865, 23.611], [1.366, 4.613, 23.246], [4.81, 8.004, 17.541], [8.761, 1.119, 18.325], [0.811, 1.482, 17.629], [5.367, 1.122, 21.674], [5.368, 8.116, 21.672], [7.771, 6.366, 23.667], [2.513, 6.366, 23.672], [3.278, 0.661, 18.458], [8.086, 8.115, 21.848], [10.614, 1.119, 21.654], [6.303, 2.617, 18.818], [9.388, 2.99, 19.96], [10.615, 8.12, 21.656], [7.273, 7.777, 19.067], [1.507, 9.898, 19.435], [6.624, 8.113, 23.251], [0.514, 1.554, 15.61], [7.77, 2.867, 23.669], [1.366, 8.117, 23.243], [4.557, 6.371, 19.993], [3.955, 9.869, 22.155], [5.326, 9.869, 23.627], [6.279, 10.114, 19.036], [2.512, 9.866, 23.676], [0.412, 8.055, 19.628], [9.573, 6.324, 19.998], [5.301, 1.091, 18.065], [4.836, 6.915, 14.426], [10.573, 6.367, 23.61], [5.326, 6.367, 23.632], [1.342, 2.795, 19.808], [5.32, 8.171, 19.425], [9.192, 2.091, 14.96], [5.374, 6.602, 16.299], [8.756, 4.396, 14.391], [0.56, 4.802, 19.662], [9.204, 2.866, 22.136], [10.459, 1.206, 19.501], [2.839, 1.118, 21.861], [10.615, 4.614, 21.658], [9.902, 4.764, 17.807], [2.842, 8.119, 21.862], [5.365, 4.62, 21.673], [9.512, 9.832, 20.014], [10.57, 9.872, 23.609], [8.086, 1.115, 21.857], [9.697, 8.081, 18.022], [8.14, 9.61, 18.392], [8.619, 3.368, 15.214], [0.514, 4.306, 17.015], [9.521, 4.306, 12.372], [1.119, 9.7, 13.459], [3.689, 2.279, 15.537], [2.84, 10.168, 19.291], [0.48, 3.629, 15.896], [3.806, 9.508, 19.987], [7.296, 6.564, 16.509], [8.613, 0.638, 13.173], [1.677, 4.451, 17.769], [2.362, 10.216, 13.249], [4.374, 2.654, 14.443], [2.728, 6.828, 12.92], [6.938, -0.195, 15.689], [5.951, 0.505, 16.402], [0.29, 10.425, 14.325], [2.443, 1.749, 15.435], [0.35, 6.038, 12.021], [4.159, 2.491, 16.829]]}, "notes_on_the_results": {"known_limit": "Where our DFT code holds a lanthanide's 4f shell in the core, it uses pslibrary's PAW files with an added f projector. That projector was set by agreement with VASP, so a repeat in VASP isn't wholly independent. "}, "run_times": ["melt and quench of 2 cells with the learned potential PET-MAD, 64 runs (164 atoms): 2,184 to 7,458 s each on 4 vCPUs (AMD EPYC, Intel Xeon).", "r²SCAN relaxation in our DFT code, 128 runs (164 atoms): 127 to 865 s each on 16 vCPUs (AMD EPYC, Intel Xeon).", "HSE06 single point in our DFT code, 4 runs (164 atoms): 640 to 742 s each on 16 vCPUs (AMD EPYC, Intel Xeon)."]}